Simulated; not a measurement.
{"formula": "MnIn2SbO8", "space_group": "Cmmm", "property": "electric field gradients and quadrupole couplings", "method": {"name": "r²SCAN+U (U = 1.7 eV on Mn)", "program": "dft", "known_error": "In our tests on 74 crystals, none a known magnet or with a U, 83 quadrupole couplings lay typically 10% from the measured ones, but small ones can be far off, and in four salts with nearly degenerate d orbitals Fe's Mössbauer splittings were mostly 1.6 to 3 times too large."}, "notes": ["The gradients are for atoms at rest. Vzz is the tensor's principal value of largest size. A coupling is the size of eQVzz/h, for the isotope's tabulated quadrupole moment Q (Stone, IAEA, INDC(NDS)-0833, 2021). A site's number counts its element's sites in the structure's order.", "Spin–orbit coupling is left out, which can move the gradients at and beside In and Sb. In our tests it moved some heavy elements' by next to nothing, and Bi's in Bi₂Se₃ by over half.", "The gradients are those of the magnetic state, whose order, uneven filling of the orbitals or slight distortion can give a site a gradient or an asymmetry that the structure's symmetry forbids. Where it makes a site's atoms differ, the largest is given. An NQR line leaves out the hyperfine field of that order, which would split it.", "The remaining notes are on the crystal's structure and ground state.", "r²SCAN+U can choose the wrong magnetic order, or give one to a crystal that really has none."], "caution": "Some of these results are doubtful; see the notes after them.", "values": {"sites": {"Mn": {"Vzz_1e21_V_per_m2": 4.87, "asymmetry": 0.81, "isotope": "55Mn", "quadrupole_coupling_size_MHz": 38.9, "highest_NQR_line_MHz": 10.6}, "In": {"Vzz_1e21_V_per_m2": 4.12, "asymmetry": 0.19, "isotope": "115In", "quadrupole_coupling_size_MHz": 76.9, "highest_NQR_line_MHz": 12.8}, "Sb": {"Vzz_1e21_V_per_m2": 12.3, "asymmetry": 0.68, "Vzz_axis": "along b", "isotope": "121Sb", "quadrupole_coupling_size_MHz": 162, "highest_NQR_line_MHz": 45.1}, "O1": {"Vzz_1e21_V_per_m2": -6.59, "asymmetry": 0.33, "isotope": "17O", "quadrupole_coupling_size_MHz": 4.08, "highest_NQR_line_MHz": 1.2}, "O2": {"Vzz_1e21_V_per_m2": 9.87, "asymmetry": 0.75, "isotope": "17O", "quadrupole_coupling_size_MHz": 6.11, "highest_NQR_line_MHz": 1.68}, "O3": {"Vzz_1e21_V_per_m2": -11.1, "asymmetry": 0.42, "isotope": "17O", "quadrupole_coupling_size_MHz": 6.89, "highest_NQR_line_MHz": 2.0}}}, "structure": {"cell": {"a": 6.641, "b": 6.814, "c": 6.255}, "sites": [["Mn", "2a", 0, 0, 0], ["In", "4l", 0, 0.5, 0.2475], ["Sb", "2d", 0, 0, 0.5], ["O", "4g", 0.2786, 0, 0], ["O", "4h", 0.2922, 0, 0.5], ["O", "8n", 0, 0.1806, 0.2412]], "relaxed_in": "r²SCAN+U (U = 1.7 eV on Mn)", "starting_structure": "a calculated one from the Alexandria database"}, "ground_state": {"method": "r²SCAN+U", "program": "dft", "energy_above_hull_meV_per_atom": 147, "magnetic_order": "ferromagnetic", "kind_of_order_is_decided_in_this_method": false}, "notes_on_the_results": {"notes": ["By Löwdin's projections, Sb's p orbital along the axis of Vzz holds 0.56 electrons, and the two across it 0.58 each on average. These counts move charge from anions to cations, so they compare only between sites with like neighbours, and to about 0.03 electron. In our tests an imbalance of under 0.2 electron followed the gradient poorly.", "At Mn, In, O1, O2 and O3, a coarser mesh of k-points may change the gradient by up to a quarter, or by 0.04 × 10²¹ V/m² where it is small.", "Where the asymmetry is near 1, Vzz's sign and axis say little.", "The remaining notes are on the crystal's structure and ground state.", "The magnetic order is undecided, since the lowest states are too close to rank with confidence.", "The electrons with a U may settle in several states, and this is the lowest that a search found in this cell.", "The crystal comes out as a metal with its U, which suits insulators: a U favours moments, and an order of charges or orbitals that would open a gap can be missed."]}, "run_times": {"this_property": ["r²SCAN+U single point with electric field gradients, 2 runs (12 atoms, spin-polarised): 34 s (640 k-points) and 51 s (1,372 k-points) on 16 vCPUs (AMD EPYC).", "r²SCAN+U single point (12 atoms, 648 k-points, spin-polarised): 39 s on 16 vCPUs (AMD EPYC).", "Together these used 33 vCPU-minutes."]}}